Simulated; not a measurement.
{"formula": "ErMn2", "space_group": "P6_3/mmc", "property": "plasma frequency and Fermi velocity", "method": {"name": "r²SCAN", "program": "Our DFT code and BoltzTraP2 26.3.1", "known_error": "In our tests on 28 metals, its plasma frequencies missed the measured ones by 13% in the median and were mostly too high, most of all in the magnets Fe and FeSn, at 1.7 and 2.6 times the measured."}, "notes": ["BoltzTraP2 interpolated the bands from 208 irreducible k-points. The sums over the Fermi surface are at 300 K, without spin–orbit coupling, averaged over magnetic domains. The plasma frequency is Drude's, unscreened. All electrons are taken to have one mean free path λ, which isn't calculated. Correlations that make electrons heavier are left out.", "These are the figures of the magnetic order that is given, and can change much with that order.", "The remaining notes are on the crystal's structure and ground state.", "A real form can lie above another if it is made at high pressure or temperature. DFT can also misrank two forms, as r²SCAN puts rutile above anatase, and hcp Co above bcc.", "Er is calculated as trivalent, with its 4f electrons held in the core, so their moment and levels are left out. Its PAW file is pslibrary's, regenerated with an added f projector that was set by agreement with VASP.", "r²SCAN can give a metal moments that are too large, or that the real one lacks, and can choose the wrong order.", "r²SCAN's large moments on Mn made several metals' volumes over 5% too large in our tests."], "caution": "The crystal's structure or ground state is in some doubt; see the notes after the results.", "structure": {"cell": {"a": 5.479, "c": 8.979}, "sites": [["Er", "4f", "1/3", "2/3", 0.0622], ["Mn", "2a", 0, 0, 0], ["Mn", "6h", 0.8322, 0.6644, 0.25]], "relaxed_in": "r²SCAN", "starting_structure": "a measured one from the Crystallography Open Database"}, "values": {"plasma_frequency_eV": 1.04, "rms_fermi_velocity_1e5_m_per_s": 1.05, "resistivity_times_mean_free_path_1e-16_ohm_m2": 51.2, "lowest_plasma_frequency_eV": 0.98, "highest_plasma_frequency_eV": 1.07, "resistivity_times_mean_free_path_along_best_axis_1e-16_ohm_m2": 49.5, "resistivity_times_mean_free_path_along_worst_axis_1e-16_ohm_m2": 55.1}, "ground_state": {"method": "r²SCAN", "program": "our DFT code", "energy_above_hull_meV_per_atom": 11, "magnetic_order_without_4f_moments": "antiferromagnetic"}, "notes_on_the_results": {"notes": ["The plasma frequency is 1.07 eV in the ab plane and 0.98 along c, with a root mean square of 1.04. On their own k-mesh, these sums have 0.73 states per eV and atom at the Fermi level.", "The resistivity times λ is 49.5 × 10⁻¹⁶ Ω m² in the ab plane and 55.1 along c, with a harmonic mean of 51.2.", "The remaining notes are on the crystal's structure and ground state.", "Its volume ends 12% larger than in the measured structure from which it began, which is beyond the usual error.", "The crystal lies 11 meV per atom above another structure of this formula, one from the Materials Project in space group Fd-3m.", "A non-collinear magnetic order, of which none was calculated, is likely to be lower.", "In its magnetic order, a distortion strains the crystal by up to 0.5% and shifts atoms by up to 0.10 Å, which is averaged out in the structure that is given."]}, "run_times": {"this_property": ["Our DFT code, r²SCAN single point with band energies, 7 runs (24 atoms, 300 k-points, spin-polarised): from 2.5 min (bands at 39 k-points) to 4.3 min (bands at 160 k-points) on 16 vCPUs (AMD EPYC), summing to 26 min.", "BoltzTraP2, band interpolation and Boltzmann transport, 3 runs (24 atoms, 28 bands): from 4 s (39 irreducible k-points) to 5 s (208 irreducible k-points) on 4 vCPUs (AMD EPYC), summing to 14 s.", "Together these used 6.9 vCPU-hours."]}}